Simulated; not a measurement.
{"property": "core-level binding energies and their shifts (XPS)", "surface": "bare monoclinic HfO₂(-111)", "species": "ClF3 (chlorine trifluoride), adsorbed whole. 2 of its F are each bonded to 1 Hf of the surface; its Cl is bonded to 1 O of the surface.", "structure_from": "r²SCAN+rVV10 in our DFT code relaxed it, after a search with a learned potential. It's the lowest structure found in which the adsorbate stays whole, but the search also met a lower product of a reaction. In that functional it lies at -1.88 eV from the clean slab and the free adsorbate.", "series": ["Core levels after adsorption of fluorinating gases on bare monoclinic HfO₂(-111), changing the gas", "Core levels after adsorption of the compounds MF3 on bare monoclinic HfO₂(-111), changing the central atom M", "Core levels after adsorption of ClF3 on bare oxides, changing the oxide", "Core levels after adsorption of ClF3 on monoclinic HfO₂(-111), changing how the surface is ended"], "slab": "The slab was cut from the bulk crystal, with 3 trilayers, of which the lowest is held. Its back is bare and relaxed. Here its cell has 72 O, 36 Hf, Cl and 3 F in all, on 1.31 nm², which makes 0.76 of the added species per nm².", "definition": "A binding energy is the energy that takes one electron out of that atom's core shell, with the other electrons relaxed and the nuclei held, as in the main line of an X-ray photoelectron spectrum (XPS). It counts from the clean face's vacuum level, with the substrate's own lines held where they are on the clean face, as spectra are aligned in practice. A measured spectrum counts from the sample's Fermi level, and so lies several eV lower, so it's the distances between the lines here, the substrate's included, that compare with one. A shift is this line less the other, so that a positive one is a higher binding energy. Its initial-state part is the change in the depth of the shell's Kohn–Sham level without a hole, and its final-state part is the rest, which is negative where the hole is better screened. Satellites, multiplets and vibrations are left out.", "method": "Plane-wave PAW DFT in VASP 6.6.1, in r²SCAN, HSE06 and PBEsol, all on that one structure, with a cutoff of 450 eV, real-space projectors, Gaussian smearing of 0.05 eV, the Γ point, and the Coulomb kernel cut off across the vacuum. The PAW files are O, Hf_sv_GW, Cl_GW and F. Each energy is the difference of two self-consistent total energies, with and without the hole (ΔSCF). The hole is spherical and has no spin, and the rest of the core is frozen. The runs have no spin. The electron leaves the slab. Our own classical correction turns the thin slab, with a hole in every cell, into a thick solid with one hole. It treats the hole as a charge in a layered dielectric (after Komsa and Pasquarello, Phys. Rev. Lett. 110, 095505, 2013), whose permittivity is the slab's own answer to a field in r²SCAN. With a hole the bands' fillings are held, with few or no empty bands, so VASP's warnings of too few bands and of their order are expected. The energy is minimised until a step gains under 3 meV, or for at most 16 steps (twice, if those still gain over 30), in PBEsol from the ground state's orbitals, and then in each other functional from the last one's. That aims at the state which grows out of the ground state, though where the hole pulls an empty level down, electrons can drift into it. Charges are Bader's, from critic2, and count the hole's own. They're only a rough guide to a shift, since a hole makes its atom's basin swell, and the border between two atoms of one element moves easily. So a species' gain of Bader electrons overstates what the hole draws from the slab, most of all where its atom is bonded to the surface. A bond here is a distance within about 0.4 Å of the sum of two covalent radii.", "scale": "The calculation gives only differences, so each functional is made to match one measured line of each element, which no shift depends on: Cl 2p3/2 at 207.39 eV in HCl gas (as given by Beach, 1985); F 1s at 694.31 eV in HF gas (as given by Beach, 1985); Hf 4f7/2 at 14.2 eV from the Fermi level in hafnium (as given by the X-Ray Data Booklet), with HSE06 made to match r²SCAN on HfCl4 gas instead; O 1s at 539.9 eV in H2O gas (as given by Ozaki et al., 2016). ", "known_errors": "Our lab check was on OH, water and small molecules on oxides, half of them on TiO₂. r²SCAN missed 14 measured shifts between two lines of one element in one sample by 0.30 eV on average, or 11% of their mean size (HSE06 by 0.31 eV and PBEsol by 0.29 eV), and by 1.1 at most, and had the right sign in 14 of the 14 of 0.2 eV or more. It missed 4 distances between lines of unlike elements by 0.34 eV on average, or 0.16% (HSE06 by 0.26 eV and PBEsol by 0.53 eV), and by 0.5 at most. That met our own marks. It had no case like this one, with such a species on this sort of substrate, so these values' errors may be larger. A transition metal's own line in a compound is less sure: r²SCAN missed 6 measured shifts of Ti, Cr, Fe and Co between gases by 0.45 eV on average, or 18% (HSE06 by 0.30 eV). The scale of Hf is set in a metallic crystal, and carries over to other materials less well. On such scales r²SCAN's binding energies of gases were off from measurements by -0.1 to +0.1 eV for Sn, -1.2 to -0.3 eV for Ti, -1.1 to -0.3 eV for Cr, +0.3 to +0.4 eV for Fe and +0.2 to +0.9 eV for Co (at most 0.3%), and no other element was tested. A distance between such a line and another element's has that error too, and shifts between like compounds should be surer. On the molecules by which we chose the PAW files, r²SCAN's shifts differed on average from those of all-electron PySCF, whose whole core relaxes, by 0.09 eV for Cl (3%; 7 molecules; 0.03 eV in the final-state part alone), 0.03 eV for F (3%; 8 molecules; 0.01 eV in the final-state part alone), 0.04 eV for Hf (2%; 3 molecules; 0.25 eV in the final-state part alone) and 0.03 eV for O (2%; 8 molecules; 0.05 eV in the final-state part alone). In tests on a few insulators and semiconductors, a line moved by 0.03 eV on average and 0.16 at most with the holes twice as far apart, at the same coverage (21 holes, in PBEsol); by 0.03 eV on average and 0.10 at most with a thicker slab (9 holes, in PBEsol); by 0.01 eV on average and 0.08 at most with a finer k-mesh (15 holes, in PBEsol); by 0.03 eV on average and 0.13 at most with a cutoff of 600 eV and exact projectors (9 holes, in r²SCAN). Between our thin slabs of one compound, the distance of the substrate's own lines from each other varies by up to about 0.4 eV (0.7 in SrTiO₃). No shift of a surface species from a free molecule was checked against measurements, and such a one also has the error of the face's vacuum level. The lines are for this coverage, and include the field of the species in the other cells. In three PBEsol tests outside metals, a quarter of the coverage moved a line by 0.14 to 0.37 eV, or 14 to 27% of the species' change to the vacuum level. A line also depends on its structure: bonds 0.02 Å shorter moved one molecule's Hf 4f by 0.22 eV.", "substrate": {"about": "Its own lines are of a hole on one atom near the clean slab's middle, which is only 4 Å under its outermost atoms, moved by their initial-state shifts to the mean of that element's atoms there.", "binding_energy_eV": {"Hf 4f7/2": {"r²SCAN": 21.57, "HSE06": 21.54, "PBEsol": 21.24}, "O 1s": {"r²SCAN": 535.48, "HSE06": 535.48, "PBEsol": 535.65}}, "standard_deviation_of_those_atoms'_levels_in_r²SCAN_eV": {"Hf": 0.1, "O": 0.33}, "electronic_permittivity_in_the_slab's_middle_in_r²SCAN": 4.5, "change_of_the_vacuum_level_from_the_clean_face's_in_r²SCAN_eV": 0.56}, "lines": [{"line": "Cl 2p3/2", "atom": "Cl1", "which_is": "Cl in ClF3, bonded to 3 F, and to O of the surface", "atoms_like_it_with_itself": 1, "bond_lengths_ang": {"F": [1.73, 1.85, 1.93], "surface O": [1.91]}, "height_over_the_clean_face's_outermost_heavy_atom_ang": 1.4, "binding_energy_eV": {"r²SCAN": null, "HSE06": null, "PBEsol": null}}, {"line": "F 1s", "atom": "F2", "which_is": "F in ClF3, bonded to Cl, and to Hf of the surface", "atoms_like_it_with_itself": 1, "bond_lengths_ang": {"Cl": [1.93], "surface Hf": [2.2]}, "height_over_the_clean_face's_outermost_heavy_atom_ang": 1.1, "doubt": "Its energy was slow to settle, probably as electrons drifted into a level that the hole pulls down. So every functional's value may include some or all of that transfer, and a measured line may be split, or lie higher. ", "binding_energy_eV": {"r²SCAN": 689.95, "HSE06": 689.94, "PBEsol": 689.99}, "shifts": [{"from": "free ClF3's F bonded to Cl (the one at 692.35 eV in r²SCAN, 1.71 Å from its heavy neighbour)", "eV": {"r²SCAN": -2.41, "HSE06": -2.29, "PBEsol": -2.45}, "initial-state_part_in_r²SCAN_eV": -0.17, "final-state_part_in_r²SCAN_eV": -2.24}], "in_r²SCAN": {"bader_charge_without_and_with_the_hole_e": [-0.56, 0.02], "species'_gain_of_bader_electrons_with_the_hole": 0.33, "correction_for_the_hole's_images_already_included_eV": 2.45}}, {"line": "F 1s", "atom": "F3", "which_is": "F in ClF3, bonded to Cl, and to Hf of the surface", "atoms_like_it_with_itself": 1, "bond_lengths_ang": {"Cl": [1.85], "surface Hf": [2.29]}, "height_over_the_clean_face's_outermost_heavy_atom_ang": 1.2, "doubt": "Its energy was slow to settle, probably as electrons drifted into a level that the hole pulls down. So every functional's value may include some or all of that transfer, and a measured line may be split, or lie higher. ", "binding_energy_eV": {"r²SCAN": 690.32, "HSE06": 690.43, "PBEsol": 690.34}, "shifts": [{"from": "free ClF3's F bonded to Cl (the one at 692.36 eV in r²SCAN, 1.71 Å from its heavy neighbour)", "eV": {"r²SCAN": -2.04, "HSE06": -1.8, "PBEsol": -2.1}, "initial-state_part_in_r²SCAN_eV": 0.41, "final-state_part_in_r²SCAN_eV": -2.45}], "in_r²SCAN": {"bader_charge_without_and_with_the_hole_e": [-0.52, 0.02], "species'_gain_of_bader_electrons_with_the_hole": 0.39, "correction_for_the_hole's_images_already_included_eV": 2.42}}, {"line": "F 1s", "atom": "F4", "which_is": "F in ClF3, bonded to Cl", "atoms_like_it_with_itself": 1, "bond_lengths_ang": {"Cl": [1.73]}, "height_over_the_clean_face's_outermost_heavy_atom_ang": 3.1, "doubt": "Its energy was slow to settle, probably as electrons drifted into a level that the hole pulls down. So every functional's value may include some or all of that transfer, and a measured line may be split, or lie higher. ", "binding_energy_eV": {"r²SCAN": 689.56, "HSE06": 689.53, "PBEsol": 689.63}, "shifts": [{"from": "free ClF3's F bonded to Cl (the one at 694.77 eV in r²SCAN, 1.61 Å from its heavy neighbour)", "eV": {"r²SCAN": -5.21, "HSE06": -5.34, "PBEsol": -5.01}, "initial-state_part_in_r²SCAN_eV": -2.61, "final-state_part_in_r²SCAN_eV": -2.6}], "in_r²SCAN": {"bader_charge_without_and_with_the_hole_e": [-0.44, 0.09], "species'_gain_of_bader_electrons_with_the_hole": 0.48, "correction_for_the_hole's_images_already_included_eV": 2.62}}, {"line": "Hf 4f7/2", "atom": "Hf5", "which_is": "surface Hf bonded to 6 O, and to F of the species", "atoms_like_it_with_itself": 1, "bond_lengths_ang": {"O": [1.98, 2.03, 2.04, 2.22, 2.25, 2.39], "species F": [2.29]}, "height_over_the_clean_face's_outermost_heavy_atom_ang": -0.9, "binding_energy_eV": {"r²SCAN": 21.53, "HSE06": 21.52, "PBEsol": 21.2}, "shifts": [{"from": "the substrate's own line", "eV": {"r²SCAN": -0.04, "HSE06": -0.02, "PBEsol": -0.04}, "initial-state_part_in_r²SCAN_eV": -0.21, "final-state_part_in_r²SCAN_eV": 0.17}], "in_r²SCAN": {"bader_charge_without_and_with_the_hole_e": [2.64, 2.8], "correction_for_the_hole's_images_already_included_eV": 2.23}}, {"line": "Hf 4f7/2", "atom": "Hf6", "which_is": "surface Hf bonded to 6 O, and to F of the species", "atoms_like_it_with_itself": 1, "bond_lengths_ang": {"O": [2.06, 2.06, 2.08, 2.11, 2.25, 2.32], "species F": [2.2]}, "height_over_the_clean_face's_outermost_heavy_atom_ang": -1.1, "binding_energy_eV": {"r²SCAN": 21.85, "HSE06": 21.85, "PBEsol": 21.5}, "shifts": [{"from": "the substrate's own line", "eV": {"r²SCAN": 0.28, "HSE06": 0.31, "PBEsol": 0.26}, "initial-state_part_in_r²SCAN_eV": 0.16, "final-state_part_in_r²SCAN_eV": 0.12}], "in_r²SCAN": {"bader_charge_without_and_with_the_hole_e": [2.66, 2.81], "correction_for_the_hole's_images_already_included_eV": 2.22}}, {"line": "O 1s", "atom": "O7", "which_is": "surface O bonded to 3 Hf, and to Cl of the species", "atoms_like_it_with_itself": 1, "bond_lengths_ang": {"Hf": [2.22, 2.32, 2.39], "species Cl": [1.91]}, "height_over_the_clean_face's_outermost_heavy_atom_ang": -0.5, "binding_energy_eV": {"r²SCAN": 536.27, "HSE06": 536.27, "PBEsol": 536.41}, "shifts": [{"from": "the substrate's own line", "eV": {"r²SCAN": 0.79, "HSE06": 0.79, "PBEsol": 0.75}, "initial-state_part_in_r²SCAN_eV": 0.97, "final-state_part_in_r²SCAN_eV": -0.18}], "in_r²SCAN": {"bader_charge_without_and_with_the_hole_e": [-1.12, -0.73], "correction_for_the_hole's_images_already_included_eV": 2.39}}], "agreement_of_the_functionals": {"shifts_whose_sign_they_agree_on": 5, "shifts_whose_sign_they_disagree_on": 0, "other_shifts_within_0.1_eV_of_zero_in_one_or_more": 1, "their_mean_span": "0.15 eV, or 8% of the shifts' mean size"}, "clean_face's_top_atoms'_binding_energies_in_r²SCAN_eV": ["O bonded to 2 Hf, 0.0 Å deep: 534.35", "Hf bonded to 6 O, 1.4 Å deep: 21.67", "O bonded to 3 Hf, 0.5 Å deep: 535.17", "Hf bonded to 7 O, 1.4 Å deep: 21.33", "O bonded to 4 Hf, 2.2 Å deep: 535.37", "O bonded to 3 Hf, 1.0 Å deep: 535.04", "O bonded to 3 Hf, 2.5 Å deep: 535.28"], "structure": {"about": "In Å, with z along the outward normal. The atoms with lines are numbered, and the rest of the species and the slab's nearest atoms follow.", "cell_ang": [[11.87, 0.0, 0.0], [-4.945, 11.033, 0.0], [0.0, 0.0, 22.0]], "atoms": ["Cl1 0.00 0.00 0.00", "F2 0.19 -1.90 -0.27", "F3 -0.14 1.84 -0.18", "F4 0.35 0.06 1.69", "Hf5 0.81 2.06 -2.25", "Hf6 0.18 -2.12 -2.46", "O7 -0.40 0.04 -1.86", "O 2.33 1.11 -1.41", "O 2.07 3.66 -2.33", "O 1.68 1.18 -3.87", "O 0.21 -2.37 -4.51", "O -1.05 -3.67 -1.88", "O 1.40 -3.81 -2.37", "O 2.18 -1.45 -2.51", "Hf -2.35 0.47 -2.84", "O -0.36 3.91 -1.88", "O -1.06 2.00 -3.49", "O -1.82 -1.53 -3.27", "Hf 3.34 0.24 -2.83", "Hf 3.31 -3.21 -2.85", "Hf -2.90 -3.44 -2.82", "Hf 0.82 5.42 -2.58", "Hf 0.11 -5.49 -2.30", "Hf -1.51 -1.49 -5.39"]}, "run_times": ["the ground state of a slab in VASP, in PBEsol and then r²SCAN and then HSE06, with its answer to a field (112 atoms): 3,591 s on 16 vCPUs (AMD EPYC).", "a core hole of a slab in VASP, in PBEsol and then r²SCAN and then HSE06, 7 runs (112 atoms): 1,335 to 3,176 s each on 16 vCPUs (AMD EPYC, Intel Xeon).", "a core hole of a slab in VASP, in r²SCAN and then HSE06 (112 atoms): 1,786 s on 16 vCPUs (AMD EPYC)."]}